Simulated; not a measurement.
{"formula": "V3O7", "space_group": "P2_1", "property": "refractive index and optical absorption", "method": {"name": "r²SCAN+U by independent particles, moved to HSE06's gap, without excitons, local fields, phonons or spin–orbit coupling", "program": "dft", "known_error": "We have no test on magnets, and in our tests on 54 other crystals with direct gaps over 1.2 eV, it missed the refractive index measured below the gap by 3% on average."}, "notes": ["Those differ slightly, which adds to the error of any difference between the runs, and can by itself fail a check.", "HSE06 can hold up moments and open a false gap in a compound that is really a metal, as many with one d electron or a mixed valence are.", "The onsets share the error of HSE06's gap. In our tests on seven magnetic oxides of Ti or V, HSE06's gap was 0.9 to 2.2 eV wider than the measured one.", "Coordinates of k are in the reciprocal axes of the conventional cell.", "The remaining notes are on the crystal's structure and ground state.", "r²SCAN+U can choose the wrong magnetic order, or give one to a crystal that really has none.", "A U can give moments to a compound with one d electron that really has none, as it does the metal SrVO₃, and VO₂, whose ions really pair.", "With a U, an order of the d orbitals can distort a crystal far more than it really does."], "caution": "Some of these results are doubtful; see the notes after them.", "structure": {"cell": {"a": 7.169, "b": 4.572, "c": 7.181, "beta": 118.55}, "sites": [["V", "2a", 0.0972, 0, 0.2326], ["V", "2a", 0.2281, 0.4839, 0.6229], ["V", "2a", 0.3676, 0.5142, 0.0828], ["O", "2a", 0.0349, 0.2057, 0.4062], ["O", "2a", 0.1191, 0.6891, 0.0314], ["O", "2a", 0.1665, 0.3004, 0.8236], ["O", "2a", 0.242, 0.7211, 0.4431], ["O", "2a", 0.2875, 0.2068, 0.2307], ["O", "2a", 0.4164, 0.7048, 0.887], ["O", "2a", 0.4603, 0.2123, 0.7105]], "relaxed_in": "r²SCAN+U (U = 1 eV on V)", "starting_structure": "a calculated one from the Open Quantum Materials Database"}, "values": {"refractive_index_at_long_wavelengths": 2.74, "electronic_permittivity": 7.48, "refractive_index_at_589_nm": 3.15, "refractive_index_at_589_nm_by_polarisation": {"along b": 2.98, "nearly perpendicular to the bc plane": 3.09, "at 3° from c": 3.37}, "birefringence_at_long_wavelengths": 0.136, "birefringence_at_589_nm": 0.398, "abbe_number": null, "onset_of_direct_absorption_at_1_per_μm_eV": 1.86, "onset_above_band_gap_eV": 0.13, "onset_of_direct_absorption_at_10_per_μm_eV": 2.35, "direct_absorption_at_589_nm_per_μm": 8.3, "efficiency_of_an_ideal_solar_cell_0.5_μm_thick_by_direct_absorption_percent": 23.3}, "ground_state": {"method": "r²SCAN+U", "program": "dft", "energy_above_hull_meV_per_atom": 58, "magnetic_order": "ferromagnetic"}, "notes_on_the_results": {"notes": ["Every transition is moved up by 1.20 eV, which makes the least direct gap 1.82 eV, as in HSE06. The band gap in HSE06 is 1.72 eV, and without phonons nothing is absorbed between the two.", "The transition across r²SCAN+U's least direct gap, at the zone-boundary point k = (0.5, 0, 0), is weak: its Kane energy 2|p|²/m is 0.06 eV, as a mean over polarisations. The first transition at that point whose mean Kane energy is 1 eV or more lies 2.55 eV higher.", "Some polarisation reaches 1 per μm at 1.82 eV, and at 2.05 eV all of them do, a spread of 0.23 eV. The first polarisation lies along b and the last at 46° from a, 90° apart.", "Up to 9 eV, the mean ε₂, smoothed by 0.1 eV, has peaks of 2.4 at 2.4 eV and 11 at 4.4 eV.", "Light of 589 nm lies above the direct gap, so the index there is the real part of a complex one, which we haven't tested and which can change fast with the wavelength. The mean index doesn't rise from 656 nm to 486, where it is 3.09 and 2.97, so it has no Abbe number.", "The mean indices, the absorption, its onsets and the efficiency are from n and k averaged over the three principal polarisations, whose permittivities are the eigenvalues of the complex tensor. The electronic permittivity is the mean of those eigenvalues in the static limit, and so needn't be the mean index squared. At 589 nm the three polarisations have indices of 2.98, 3.11 and 3.36, and coefficients 4πk/λ of 10, 3.2 and 11 per μm. The principal polarisations aren't all linear here, so their indices differ from those of linear ones, which give the birefringence. The onsets that are given for single polarisations are for linear ones, which needn't be these. Where the polarisations differ much, a real film or powder can be far from their mean, depending on its grains' size and orientation.", "Sunlight (AM1.5G) offers 21.8 mA/cm² above the band gap of 1.72 eV, of which a film 500 nm thick on a mirror, with no reflection at its front, absorbs 17.8 by direct transitions. With only the radiative loss of a perfect absorber with that gap, a film's efficiency would be 23.3%. That is as uncertain as the absorption near the edge.", "The shift exceeds the gap that it corrects, so the strength of the absorption near the edge is uncertain. Where that absorption is strong, the index is uncertain too, even at long wavelengths. In a magnet one shift for all transitions is crude, and those within an ion's own shell, which colour many such crystals, are missing.", "The remaining notes are on the crystal's structure and ground state.", "The crystal's relaxation began in space group P6_3 with 20 atoms in the primitive cell, and didn't keep that symmetry.", "Another structure of this formula, one from the Materials Project in space group C2/c, lies 57 meV per atom below the crystal."]}, "run_times": {"this_property": ["HSE06 single point with band energies (20 atoms, 45 k-points, bands at 9 k-points, spin-polarised): 2.4 min on 16 vCPUs (Intel Xeon).", "PBEsol+U single point (20 atoms, 12 k-points, spin-polarised): 16 s on 4 vCPUs (Intel Xeon).", "PBEsol+U single point (20 atoms, 12 k-points, spin-polarised): 15 s on 16 vCPUs (Intel Xeon).", "PBEsol+U search for the lowest filling of the orbitals (20 atoms, 12 k-points, spin-polarised, light settings): 56 s on 4 vCPUs (Intel Xeon).", "HSE06 single point with band energies (20 atoms, 45 k-points, bands at 9 k-points, spin-polarised): 6.5 min on 16 vCPUs (Intel Xeon).", "r²SCAN+U single point with independent-particle optics, 2 runs (20 atoms, 168 k-points, spin-polarised): 1.9 min (1 k-point for the optics, 55 empty bands) and 16 min (80 empty bands, k·p interpolation between the k-points) on 16 vCPUs (Intel Xeon).", "Together these used 7.4 vCPU-hours."]}}